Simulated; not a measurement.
{"formula": "Fe2MnSb", "space_group": "Fm-3m", "property": "optical response and colour of a metal", "method": {"name": "r²SCAN", "program": "dft", "known_error": "In our tests on 21 metals, its reflectance near 633 nm missed the measured one by 4 percentage points in the median, but by 19 to 28 in copper, TiN and AuAl₂, and in an earlier test by 38 in VN."}, "notes": ["The spectrum is that of independent particles, without local fields or spin–orbit coupling. The free electrons' damping isn't calculated, but taken as 0.1 eV. The transitions between bands are smeared by 0.1 eV, and their lifetimes, which would smooth peaks and dips, are left out.", "A reflectance is a flat surface's at normal incidence, and the colour is that of its mirror reflection in daylight. They and ε are means over polarisations. The film is free-standing and has that mean ε, and the sunlight is AM1.5G. The sphere is far smaller than the wavelength, and a value for a range is a mean over photon energy.", "These are the figures of the magnetic order that is given, and can change much with that order. The plasma energy and colour can be far off if the moments are false. Its magnetic order, with its orbitals, has less symmetry than the structure, and so adds to any difference between polarisations. Domains, or warmth, would average that part out.", "The lowest plasmon is taken as the first energy at which ε₁ rises through zero with an ε₂ under 2, or under 5 if that zero is sharp. The strongest peak of energy loss can lie far higher. Over 8 eV ε₁ often grazes zero, so the plasmon can be many eV wide, and another zero could have counted. Its energy hasn't been tested against measurement.", "The remaining notes are on the crystal's structure and ground state.", "r²SCAN puts the magnetic metals Cr, Fe and Co too low in energy beside many of their compounds, so one that has been made can seem unstable, most of all where that element is among its competing phases.", "A non-collinear magnetic order, of which none was calculated, may be lower.", "r²SCAN can give a metal moments that are too large, or that the real one lacks, and can choose the wrong order."], "caution": "The crystal's structure or ground state is in some doubt; see the notes after the results.", "structure": {"cell": {"a": 6.064}, "sites": [["Fe", "8c", 0.25, 0.25, 0.25], ["Mn", "4a", 0, 0, 0], ["Sb", "4b", 0.5, 0.5, 0.5]], "relaxed_in": "r²SCAN", "starting_structure": "a calculated one from the Alexandria database"}, "values": {"unscreened_plasma_energy_of_free_electrons_eV": 3.55, "polarisation_of_plasmon_and_onset": "in the direction in which the crystal conducts best", "lowest_plasmon_eV": 19.47, "interband_onset_eV": null, "reflectance_percent": {"450 nm": 50, "550 nm": 52, "633 nm": 51, "650 nm": 51}, "permittivity_at_633_nm": {"ε1": 4.1, "ε2": 20}, "interband_ε2": {"0.5 eV": 48, "0.75 eV": 28, "1 eV": 25, "1.25 eV": 25, "1.5 eV": 26, "2 eV": 20, "3 eV": 12, "5 eV": 9.2}, "colour_CIELAB": {"L*": 77, "a*": -2, "b*": 2, "C*": 3}, "sunlight_absorbed_by_an_opaque_piece_percent": 46, "daylight_through_a_10_nm_film_percent": 22, "width_of_hyperbolic_range_eV": null, "absorption_of_a_small_sphere_in_water_um2_per_um3": {"400 to 700 nm": 15, "700 to 1350 nm": 4.9}, "mean_interband_ε2_from_800_to_2500_nm": 28}, "ground_state": {"method": "r²SCAN", "program": "dft", "energy_above_hull_meV_per_atom": 282, "magnetic_order": "antiferromagnetic"}, "notes_on_the_results": {"notes": ["The free electrons' plasma energy is 3.55 eV (4.1 along b, 4.1 along a and 2.1 along c). The plasmon is given for light polarised in the direction in which the crystal conducts best. That polarisation's ε₁ first rises through zero at 0.98 eV, but with an ε₂ of 24 that is too damped to count as a plasmon. The lowest zero that is sharp, or has little loss, is the plasmon at 19.47 eV.", "For light polarised in the direction in which the crystal conducts best, the ε₂ of the transitions between bands is already over 1 at 0.3 eV, the lowest energy that is looked at, so no onset is given. A clear window, in which it stays under 1 just above the plasmon, is looked for only where the plasmon lies under 5 eV.", "At 633 nm, depending on the polarisation, the reflectance runs from 50 to 52%, a contrast of 3 points by the unrounded values.", "The absorption of a small sphere of it in water has no strong, clear peak between 0.5 and 5 eV, but rises to 47 μm² per μm³ by 5 eV. The sphere's plasmon needs ε₁ near −3.5 and a small ε₂.", "From 2.35 eV to 3.24 eV, ε₁ is negative for one polarisation and positive for another, and that is the widest of several such stretches. But to count as hyperbolic it has to be larger in size than ε₂ in both, and no such range is 0.05 eV wide. Within that stretch it comes nearest at 2.83 eV, where ε is −1.8 + 13i along a and 1.9 + 13i along c.", "The order of its spins splits polarisations that the structure makes alike, so its contrast between polarisations and any hyperbolic range may owe something to that order, and aren't given as values.", "The remaining notes are on the crystal's structure and ground state.", "In its magnetic order, a distortion strains the crystal by up to 1.3% and shifts atoms by up to 0.07 Å, which is averaged out in the structure that is given."]}, "run_times": {"this_property": ["r²SCAN single point with independent-particle optics (8 atoms, 768 k-points, 384-point k-mesh for the optics, 129 bands, k·p interpolation between the k-points, spin-polarised): 3.5 min on 4 vCPUs (Intel Xeon)."]}}